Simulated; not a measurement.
{"formula": "C17H10N2O4", "space_group": "P-1", "property": "relaxed structure and formation energy", "method": {"name": "r²SCAN+rVV10", "program": "dft", "known_error": "On molecular and organic crystals with hydrogen in our tests, none with a Hubbard U, it put 14 formation energies 0.1 eV per atom below their measured enthalpies, and made volumes 5% too small, on average. Its competing phases and elements may have used any of our builds. Put on one zero, their energies agreed within 0.13 meV per atom in nine of ten, but about one magnetic run in fifty ended in another state."}, "notes": ["The hull is built from a list of measured and predicted phases of these elements, in the same method. Most of those were relaxed by a learned potential and then loosely by DFT, which in a few left the potential's cell as it was.", "The formation energy leaves out zero-point energy, which matters with so much hydrogen.", "The cohesive energy is relative to free atoms, and not to free molecules.", "An organic compound can lie far above the hull and still keep, since its bonds change only over high barriers.", "The groups are judged by their atoms' distances, and leave out bonds to metals.", "A label such as C1 counts that element's sites, in the structure's order.", "The formation energy is relative to graphite, H₂ molecules, O₂ molecules and N₂ molecules.", "Our list of phases has no other structure of this formula, so none was compared.", "In a crystal of molecules, the gap in r²SCAN+rVV10 was typically 35 to 45% narrower than by G₀W₀ in our tests."], "values": {"formation_energy_eV_per_atom": -0.215, "energy_above_hull_meV_per_atom": 226, "cohesive_energy_eV_per_atom": 5.53, "band_gap_eV": 2.97, "gap_is_direct": true, "least_direct_gap_eV": 2.97, "density_g_per_cm3": 1.54, "volume_Å3_per_atom": 10.04, "magnetic_order": "none", "covalent_groups_of_non_metals_per_formula_unit": {"C17H10N2O4": 1}, "dimensions_of_bonding": 0, "is_polar": false, "nearest_neighbours_Å": {"C–H": 1.08, "C–O": 1.21, "C–C": 1.38, "C–N": 1.39}, "neighbours": {"C1, C2, C11 and C15": "3 C at 1.38 to 1.48 Å", "C3, C4, C5, C7, C9, C10, C12 and C14": "1 H at 1.08 to 1.09 Å and 2 C at 1.38 to 1.40 Å (C–C–C 117 to 121°)", "C6, C8, C13 and C16": "1 O at 1.21 Å, 1 N at 1.39 to 1.41 Å and 1 C at 1.48 Å", "C17": "2 H at 1.09 Å (111° apart) and 2 N at 1.44 and 1.45 Å (N–C–N 110°)", "H1, H2, H3, H4, H5, H6, H7, H8, H9 and H10": "1 C at 1.08 to 1.09 Å", "O1, O2, O3 and O4": "1 C at 1.21 Å", "N1 and N2": "3 C at 1.39 to 1.45 Å"}, "lowest_mixture_of_other_formulas": [{"formula": "(NH4)2CO3·H2O", "space_group": "Pnma", "share_of_atoms": 0.515, "formation_energy_eV_per_atom": -0.855, "structure_is_from": "OQMD"}, {"formula": "C", "share_of_atoms": 0.485}], "energy_above_that_mixture_meV_per_atom": 226}, "structure": {"cell": {"a": 7.449, "b": 9.189, "c": 10.185, "alpha": 104.75, "beta": 98.6, "gamma": 93.92}, "sites": [["C", "2i", 0.0124, 0.4233, 0.2176], ["C", "2i", 0.0499, 0.336, 0.0933], ["C", "2i", 0.0765, 0.6966, 0.0268], ["C", "2i", 0.1526, 0.5177, 0.7739], ["C", "2i", 0.1364, 0.8315, 0.5903], ["C", "2i", 0.1691, 0.4273, 0.3272], ["C", "2i", 0.1614, 0.8561, 0.4642], ["C", "2i", 0.2339, 0.2861, 0.1193], ["C", "2i", 0.1991, 0.942, 0.7142], ["C", "2i", 0.2444, 0.6387, 0.0193], ["C", "2i", 0.2514, 0.9936, 0.4672], ["C", "2i", 0.2813, 0.5502, 0.8951], ["C", "2i", 0.2969, 0.0541, 0.3534], ["C", "2i", 0.2926, 0.0801, 0.7165], ["C", "2i", 0.3175, 0.1026, 0.5911], ["C", "2i", 0.4114, 0.2343, 0.56], ["C", "2i", 0.4514, 0.2975, 0.3371], ["H", "2i", 0.0491, 0.7686, 0.122], ["H", "2i", 0.0705, 0.7229, 0.5902], ["H", "2i", 0.1134, 0.7698, 0.3682], ["H", "2i", 0.183, 0.4533, 0.6765], ["H", "2i", 0.1776, 0.9205, 0.811], ["H", "2i", 0.3477, 0.6646, 0.1116], ["H", "2i", 0.3428, 0.1641, 0.8134], ["H", "2i", 0.4129, 0.5075, 0.891], ["H", "2i", 0.4644, 0.6044, 0.5917], ["H", "2i", 0.5278, 0.2382, 0.2605], ["O", "2i", 0.1894, 0.4853, 0.4504], ["O", "2i", 0.2597, -0.0014, 0.2302], ["O", "2i", 0.3213, 0.215, 0.0394], ["O", "2i", 0.4893, 0.3505, 0.6396], ["N", "2i", 0.294, 0.3419, 0.2622], ["N", "2i", 0.3944, 0.1973, 0.4162]], "relaxed_in": "r²SCAN+rVV10", "before_relaxation": {"source": "a measured one from the Crystallography Open Database", "space_group": "P-1", "cell": {"a": 7.666, "b": 9.581, "c": 10.278, "alpha": 104.33, "beta": 99.77, "gamma": 96.03}, "sites": [["C", "2i", 0.0099, 0.4198, 0.2187], ["C", "2i", 0.0393, 0.3341, 0.0974], ["C", "2i", 0.0866, 0.6948, 0.0229], ["C", "2i", 0.1438, 0.5193, 0.7744], ["C", "2i", 0.1544, 0.8404, 0.5997], ["C", "2i", 0.1644, 0.4228, 0.3296], ["C", "2i", 0.1718, 0.8636, 0.4752], ["C", "2i", 0.2155, 0.2829, 0.1253], ["C", "2i", 0.216, 0.9485, 0.7206], ["C", "2i", 0.2425, 0.6341, 0.0166], ["C", "2i", 0.2549, 0.999, 0.477], ["C", "2i", 0.2714, 0.5484, 0.8956], ["C", "2i", 0.2917, 0.0574, 0.3624], ["C", "2i", 0.3013, 0.0849, 0.7225], ["C", "2i", 0.3193, 0.1069, 0.5982], ["C", "2i", 0.4042, 0.2378, 0.5653], ["C", "2i", 0.4343, 0.2972, 0.3429], ["H", "2i", 0.057, 0.756, 0.104], ["H", "2i", 0.105, 0.747, 0.6], ["H", "2i", 0.126, 0.785, 0.385], ["H", "2i", 0.162, 0.461, 0.683], ["H", "2i", 0.2, 0.927, 0.802], ["H", "2i", 0.333, 0.651, 0.097], ["H", "2i", 0.347, 0.161, 0.809], ["H", "2i", 0.377, 0.5, 0.896], ["H", "2i", 0.489, 0.6138, 0.5916], ["H", "2i", 0.499, 0.2435, 0.2743], ["O", "2i", 0.1907, 0.4828, 0.4502], ["O", "2i", 0.2556, 0.0008, 0.2415], ["O", "2i", 0.2949, 0.2136, 0.0475], ["O", "2i", 0.4798, 0.3525, 0.6425], ["N", "2i", 0.2782, 0.3367, 0.2675], ["N", "2i", 0.3811, 0.2001, 0.4228]]}}, "measured": ["Measured at 298 K: a = 7.666 Å, b = 9.581 Å, c = 10.278 Å, α = 104.33°, β = 99.77° and γ = 96.03° (Acta Crystallographica E, 2007; COD 2215824). The relaxed volume is 7.0% smaller. In the measured cell, the relaxed fractional coordinates put every atom but H within 0.24 Å of its measured place, and every H within 0.32 Å. A measured place of H is often rough, above all where it was found with X-rays, which hardly see H and put it too near the atom that it is bonded to."], "notes_on_the_results": {"notes": ["DFT reaches this structure both by itself and after a learned potential has taken the relaxation's first steps. No distortion of lower symmetry was looked for, except any that an order of spins or orbitals brings, so the crystal may be unstable against one.", "Its volume ends 7% smaller than in the measured structure from which it began. The calculation leaves out thermal and zero-point expansion.", "The strongest bonds, judged by their lengths, form separate C₁₇H₁₀O₄N₂ groups, and the shortest contact between those is H–O at 2.26 Å. Between atoms other than H it is O–N at 3.01 Å.", "No moments survive from a start with parallel spins.", "The band gap is direct, at the zone-boundary point k = (0, 0.5, −0.5). The conduction bands are as low at the zone-boundary point k = (0, 0, 0.5), to within 0.01 eV. Here k is in the reciprocal axes of the conventional cell."]}, "run_times": {"relaxation_and_ground_state": ["The learned potential PET-MAD, first guess at the structure, which DFT may not use (66 atoms): 49 s on 4 vCPUs (AMD EPYC).", "r²SCAN+rVV10 single point, 2 runs (66 atoms, 18 k-points, spin-polarised): 17 to 18 s each on 16 vCPUs (AMD EPYC).", "r²SCAN+rVV10 relaxation, 4 runs (66 atoms): from 10 s (18 k-points, 2 steps) to 76 s (18 k-points, 11 steps) on 16 vCPUs (AMD EPYC), summing to 2.1 min.", "r²SCAN+rVV10 single point with band energies, 3 runs (66 atoms, 18 k-points): from 14 s (bands at 31 k-points) to 55 s (bands at 81 k-points) on 16 vCPUs, summing to 84 s.", "Together these used 68 vCPU-minutes."]}}